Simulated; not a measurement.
{"formula": "MgSiP2", "space_group": "I-42d", "property": "point defect", "of": {"defect": "Si on P's site"}, "method": {"name": "r²SCAN supercell at one k-point, searched from several starting structures in PBEsol, corrected for its size, and set against HSE06's band edges", "program": "VASP 6.6.1, with our DFT code for the band edges and the permittivity, and pydefect 0.10.1 for the correction", "known_error": "This sort of defect wasn't checked systematically, but donors' levels deeper than 0.1 eV were 0.4 eV from measured ones on average, and anion vacancies' 0.6 eV; formation energies were 0.5 eV off for Schottky and Frenkel pairs, nearly all in halides, and a like calculation of neutral oxygen vacancies was 0.8 eV off."}, "notes": ["Charges from +3 to −1 were calculated, in a supercell of 48 atoms whose images lie 10.4 Å apart. There, at one mean-value k-point, away from Γ, VASP relaxed 15 defect structures with PBEsol, and then, with r²SCAN, the best at each charge that the defect held. A relaxation stops, often at its first step in the second functional, once it is predicted to gain under 4 meV more in the first or 8 meV in the second, and that gain is counted. One that runs out of steps may have up to 50 meV left. The size correction (after Kumagai and Oba) uses a static permittivity of 10.0 to 10.4 by axis.", "Only the nearest neighbours are listed, so longer bonds may be left out.", "The remaining notes are on the crystal's structure and ground state.", "The gap in r²SCAN is typically 20 to 30% too narrow, by our tests."], "values": {"host_band_gap_eV": 2.0, "stable_charges": [1, 0, -1], "transition_levels": [{"charges": "+1/0", "above_valence_band_eV": 0.51, "below_conduction_band_eV": 1.49}, {"charges": "0/-1", "above_valence_band_eV": 1.24, "below_conduction_band_eV": 0.76}], "formation_energy_with_fermi_level_at_valence_band_top_eV": {"+3": 1.8, "+2": 1.32, "+1": 1.27, "0": 1.79, "-1": 3.02}, "formation_energy_with_fermi_level_in_mid_gap_eV": 1.79, "growth_for_these_energies": {"favours_the_defect": "most", "chemical_potentials_from_elements_at_0_K_eV": {"Si": 0.0, "P": -0.55}, "in_equilibrium_with": ["elemental Si", "solid Mg₃P₂ from the Materials Project"]}, "opposite_growth": {"chemical_potentials_from_elements_at_0_K_eV": {"Si": -0.48, "P": -0.19}, "in_equilibrium_with": ["solid Mg₃P₂ from the Materials Project", "solid MgP₄ from the Materials Project"], "adds_to_formation_energy_eV": 0.85}, "unpaired_electrons": {"+1": 0, "0": 1, "-1": 0}, "capture_of_a_carrier": {"charge_before": -1, "captures": "hole", "zero_phonon_line_eV": 1.24, "relaxation_energy_eV": 0.24, "mean_phonon_energy_meV": 40, "huang_rhys_factor": 6.1, "classical_barrier_to_nonradiative_capture_eV": 1.02, "emission_peak_if_radiative_eV": 1.0, "emission_width_at_300_K_eV": 0.29}}, "structure": {"cell": {"a": 5.722, "c": 10.192}, "sites": [["Mg", "4a", 0, 0, 0], ["Si", "4b", 0, 0, 0.5], ["P", "8d", 0.2927, 0.25, 0.125]], "relaxed_in": "r²SCAN", "starting_structure": "a calculated one from the Open Quantum Materials Database"}, "ground_state": {"method": "r²SCAN", "program": "our DFT code", "energy_above_hull_meV_per_atom": 0, "magnetic_order": "none"}, "notes_on_the_results": {"notes": ["Aligned by the mean electrostatic potential, HSE06's valence-band top lies 0.31 eV below r²SCAN's, and its conduction-band bottom 0.06 eV above r²SCAN's, whose gap is 1.62 eV with the supercell's settings. Unless it is said below, a deep level stays put while those edges move, so its depth changes by that edge's shift.", "At a charge of −1, it has 2 Si at 2.28 Å and 2 Mg at 2.55 Å, where P had 2 Si at 2.25 Å and 2 Mg at 2.54 Å. At a charge of 0, with one unpaired electron and 53% of the atoms' spin on one Si, it has 2 Si at 2.31 Å and 2 Mg at 2.65 Å, where P had 2 Si at 2.25 Å and 2 Mg at 2.54 Å. At a charge of +1, it has 2 Si at 2.29 to 2.38 Å, 1 P at 2.47 Å and 1 Mg at 2.63 Å, where P had 2 Si at 2.25 Å and 2 Mg at 2.54 Å, and lies 0.8 Å off the site.", "At a charge of −1 the defect can capture a hole from the valence-band top, which frees 1.24 eV. The atoms then move, by 1.4 amu^½ Å in mass-weighted distance, and give 0.24 eV to phonons, so the emission peaks at 1.00 eV. Of that relaxation, 0.06 eV is the correction for the cell's size, mostly for the ions' polarisation beyond it. The motion and its forces are only those within the cell. By the forces that set off that motion, the phonons' mean energy is 40 meV, and so the Huang–Rhys factor is 6.1. That makes the band 0.23 eV wide at half its height in the cold, and 0.29 eV at 300 K. The two states' parabolas cross 1.0 eV up, which is the classical barrier to capture without light. Any error in HSE06's gap passes into these energies. Stiff modes rule the phonons' mean energy, so the Huang–Rhys factor is a lower bound. In our tests in GaN, this method's emission peaks were 0.15 to 0.9 eV too low."]}, "run_times": {"this_property": ["Our DFT code, r²SCAN single point (8 atoms, 75 k-points): 5 s on 4 vCPUs (AMD EPYC).", "Our DFT code, HSE06 single point with band energies (8 atoms, 75 k-points, bands at 4 k-points): 31 s on 16 vCPUs (AMD EPYC).", "Our DFT code, r²SCAN single point with band energies (8 atoms, 5×5×5 k-mesh, bands at 4 k-points): 7 s on 4 vCPUs (AMD EPYC).", "Our DFT code, r²SCAN DFPT Γ-point phonons, permittivity and Born charges with their ground state (8 atoms, 5×5×5 k-mesh, 5×5×5 k-mesh for the density and further k-points of its own for the field's response): 1.8 min on 4 vCPUs (Intel Xeon).", "pydefect, finite-size charge corrections, 17 runs: 2 to 3 s each on 4 vCPUs (AMD EPYC), summing to 35 s.", "Its runs, timed or not, include those on the perfect crystal, and any on an element, but not those behind its hull of competing phases."]}}